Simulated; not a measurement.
{"formula": "TaNi6Cu5", "space_group": "P2/m", "property": "relaxed structure and formation energy", "method": {"name": "r²SCAN", "program": "dft", "known_error": "On alloys and other crystals with few anions or none in our tests, it missed measured formation enthalpies by 0.05 eV per atom and volumes by 1.5% on average. Its competing phases and elements may have used any of our builds. Put on one zero, their energies agreed within 0.13 meV per atom in nine of ten, but about one magnetic run in fifty ended in another state."}, "notes": ["A learned potential took the relaxation's first steps, and DFT finished it. No distortion of lower symmetry was looked for, except any that an order of spins or orbitals brings, so the crystal may be unstable against one.", "The values with spin–orbit coupling rest on a further run, with no atom moved. All the others leave it out.", "The hull is built from a list of measured and predicted phases of these elements, in the same method. Most of those were relaxed by a learned potential and then loosely by DFT, which in a few left the potential's cell as it was.", "In our tests the cohesive energies of 22 transition metals missed by 0.4 eV per atom on average, and a compound carries its elements' errors in proportion.", "The states at the Fermi level are averaged over about 0.1 eV.", "A label such as Ni1 counts that element's sites, in the structure's order.", "The formation energy is relative to bcc Ta, ferromagnetic fcc Ni and fcc Cu.", "Our list of phases has no other structure of this formula, so none was compared."], "values": {"formation_energy_eV_per_atom": -0.034, "energy_above_hull_meV_per_atom": 79, "cohesive_energy_eV_per_atom": 4.65, "band_gap_eV": 0.0, "states_at_fermi_level_per_eV_per_atom": 0.42, "unenhanced_sommerfeld_coefficient_mJ_per_K2_per_mol_of_atoms": 1.0, "density_g_per_cm3": 10.33, "volume_Å3_per_atom": 11.4, "magnetic_order": "none", "formation_energy_with_spin_orbit_eV_per_atom": -0.036, "band_gap_with_spin_orbit_eV": 0.0, "states_at_fermi_level_with_spin_orbit_per_eV_per_atom": 0.43, "dimensions_of_bonding": 3, "is_polar": false, "nearest_neighbours_Å": {"Ni–Cu": 2.45, "Cu–Cu": 2.48, "Ta–Ni": 2.49}, "neighbours": {"Ta": "8 Ni (4 at 2.49 and 4 at 2.52 Å) and 4 Cu (2 at 2.61 and 2 at 2.65 Å) [cuboctahedron]", "Ni1": "6 Cu (2 at 2.45, 2 at 2.48 and 2 at 2.51 Å), 2 Ta at 2.52 Å and 4 Ni (1 at 2.53, 2 at 2.63 and 1 at 2.68 Å) [cuboctahedron]", "Ni2": "7 Cu at 2.48 to 2.52 Å, 1 Ta at 2.49 Å and 4 Ni at 2.50 to 2.64 Å [cuboctahedron]", "Cu1": "8 Ni at 2.48 Å, 2 Ta at 2.61 Å and 2 Cu at 2.61 Å [cuboctahedron]", "Cu2": "3 Cu (1 at 2.48 and 2 at 2.61 Å), 8 Ni (4 at 2.50, 2 at 2.51 and 2 at 2.52 Å) and 1 Ta at 2.65 Å [cuboctahedron]", "Cu3": "8 Ni (2 at 2.45, 2 at 2.49 and 4 at 2.50 Å) and 4 Cu (1 at 2.55 and 3 at 2.61 Å) [cuboctahedron]"}, "lowest_mixture_of_other_formulas": [{"formula": "Cu", "share_of_atoms": 0.417}, {"formula": "TaNi3", "space_group": "I4/mmm", "share_of_atoms": 0.333, "formation_energy_eV_per_atom": -0.341, "structure_is_from": "the Materials Project"}, {"formula": "Ni", "share_of_atoms": 0.25}], "energy_above_that_mixture_meV_per_atom": 79}, "structure": {"cell": {"a": 4.272, "b": 5.215, "c": 6.158, "beta": 94.51}, "sites": [["Ta", "1a", 0, 0, 0], ["Ni", "2j", 0.5, 0.257, 0], ["Ni", "4o", 0.1539, 0.2527, 0.3351], ["Cu", "1b", 0, 0.5, 0], ["Cu", "2m", 0.3495, 0, 0.6638], ["Cu", "2n", 0.344, 0.5, 0.6679]], "relaxed_in": "r²SCAN", "before_relaxation": {"source": "a calculated one from the Alexandria database", "space_group": "P2/m", "cell": {"a": 4.338, "b": 5.256, "c": 6.24, "beta": 94.05}, "sites": [["Ta", "1a", 0, 0, 0], ["Ni", "2j", 0.5, 0.2559, 0], ["Ni", "4o", 0.1542, 0.2518, 0.3348], ["Cu", "1b", 0, 0.5, 0], ["Cu", "2m", 0.3491, 0, 0.6641], ["Cu", "2n", 0.344, 0.5, 0.6679]]}}, "notes_on_the_results": {"notes": ["No lower state came from starting with parallel or opposed spins."]}, "run_times": {"relaxation_and_ground_state": ["The learned potential PET-OMat, first guess at the structure, which DFT may not use (12 atoms): 15 s on 4 vCPUs (AMD EPYC).", "r²SCAN single point, 3 runs (12 atoms): from 19 s (240 k-points, light settings) to 40 s (72 k-points, spin-polarised) on 4 vCPUs (Intel Xeon), summing to 88 s.", "r²SCAN single point, 9 runs: from 13 s (12 atoms, 240 k-points, spin-polarised, light settings) to 38 s (24 atoms, 120 k-points, spin-polarised, light settings) on 16 vCPUs (Intel Xeon), summing to 3.3 min.", "r²SCAN relaxation (12 atoms, 280 k-points, 7 steps): 35 s on 16 vCPUs (Intel Xeon).", "r²SCAN single point with band energies (12 atoms, 324 k-points, bands at 460 k-points): 46 s on 16 vCPUs (Intel Xeon).", "r²SCAN single point with density of states (12 atoms, 126 k-points, 1,008-point k-mesh for the density of states): 14 s on 16 vCPUs (Intel Xeon).", "r²SCAN+SOC single point with density of states (12 atoms, 126 k-points, 1,008-point k-mesh for the density of states): 2.0 min on 16 vCPUs (Intel Xeon).", "Together these used 1.9 vCPU-hours."]}}